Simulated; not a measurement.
{"formula": "Mg2TeSe", "space_group": "P3m1", "property": "point defect", "of": {"defect": "interstitial H"}, "method": {"name": "DD-RSH-CAM supercell at one k-point, with the atoms held where r²SCAN+rVV10 left them after a search in PBEsol, and corrected for its size", "program": "VASP 6.6.1, with our DFT code for the band gap and the permittivities, and pydefect 0.10.1 for the correction", "known_error": "Hydrogen's levels were 0.13 eV from measured ones on average in eight semiconductors."}, "notes": ["Charges from +1 to −1 were calculated, in a supercell of 48 atoms whose images lie 11.3 Å apart. There, at one mean-value k-point, away from Γ, VASP relaxed eleven defect structures with PBEsol, and then, with r²SCAN+rVV10, the best at each charge that the defect held. A relaxation stops, often at its first step in the second functional, once it is predicted to gain under 4 meV more in the first or 8 meV in the second, and that gain is counted. One that runs out of steps may have up to 50 meV left. The size correction (after Kumagai and Oba) uses a static permittivity of 7.0 to 7.5 by axis.", "VASP then ran DD-RSH-CAM on four of the defect's structures and on the perfect cell, with the atoms held. Those are the states that were stable in r²SCAN or might become so, and the hybrid hasn't tested any other charge. The valence-band top is the perfect cell's highest level, moved by r²SCAN's step from its k-point to the true top, and the gap of 3.4 eV is DD-RSH-CAM's by our DFT code. These values leave out spin–orbit coupling, which narrows the ground state's gap by 0.26 eV. DD-RSH-CAM's share of exact exchange falls from 100% at short range to 21% at long range, which is the inverse of the crystal's electronic permittivity, and is half way between at 0.4 Å.", "Only its likeliest places were calculated, so a lower one may have been missed. Only the nearest neighbours are listed, so longer bonds may be left out.", "The remaining notes are on the crystal's structure and ground state.", "The gap in r²SCAN+rVV10 is typically 20 to 30% too narrow, by our tests.", "With spin–orbit coupling a gap in r²SCAN+rVV10 is usually too narrow, so it needn't be nearer the real one than the gap without."], "caution": "The crystal's structure or ground state is in some doubt; see the notes after the results.", "values": {"host_band_gap_eV": 3.39, "stable_charges": [1, -1], "transition_levels": [{"charges": "+1/-1", "above_valence_band_eV": 1.87, "below_conduction_band_eV": 1.51}]}, "structure": {"cell": {"a": 4.38, "c": 7.116}, "sites": [["Mg", "1a", 0, 0, 0], ["Mg", "1b", "1/3", "2/3", 0.4598], ["Te", "1a", 0, 0, 0.6073], ["Se", "1b", "1/3", "2/3", 0.0989]], "relaxed_in": "r²SCAN+rVV10", "starting_structure": "a calculated one from the Alexandria database"}, "ground_state": {"method": "r²SCAN+rVV10", "program": "our DFT code", "energy_above_hull_meV_per_atom": 35, "magnetic_order": "none"}, "notes_on_the_results": {"notes": ["As the Fermi level rises through the gap, the defect's charge goes from +1 to −1. (+1/−1) lies 1.87 eV above the valence-band top and 1.51 eV below the conduction-band bottom. It takes more than one electron at once (negative U), and there the charge 0 lies 0.72 eV higher.", "Counting from the valence-band top, the study from r²SCAN+rVV10's energies, in HSE06's gap of 2.7 eV, has (+1/−1) at 1.33 eV. That puts (+1/−1) 1.34 eV below HSE06's conduction-band bottom.", "At a charge of +1, it has 1 Se at 1.48 Å, and one Mg atom has moved 1.6 Å away from it. At a charge of −1, it has 3 Mg at 2.04 Å.", "The remaining notes are on the crystal's structure and ground state.", "Another structure of this formula, one from Alexandria in space group I-42d, lies 12 meV per atom below the crystal."]}, "run_times": {"this_property": ["Our DFT code, r²SCAN DFPT permittivity and Born charges with their ground state (4 atoms, 144 k-points, further k-points of its own for the field's response): 37 s on 4 vCPUs (AMD EPYC).", "Our DFT code, RPA@r²SCAN dielectric matrix at one q-point with its ground state (4 atoms, 9 k-points, 1,061 empty bands, 150 eV screening cutoff): 17 s on 16 vCPUs (AMD EPYC).", "Our DFT code, DD-RSH-CAM single point (4 atoms, 108 k-points): 19 s on 16 vCPUs (Intel Xeon).", "Our DFT code, r²SCAN single point, 2 runs (4 atoms): 6 s (108 k-points) and 11 s (450 k-points) on 4 vCPUs (AMD EPYC).", "Our DFT code, r²SCAN single point with band energies, 2 runs (4 atoms, 108 k-points): 6 s (bands at 7 k-points) and 11 s (bands at 68 k-points) on 4 vCPUs (AMD EPYC).", "Our DFT code, HSE06 single point (4 atoms, 108 k-points): 12 s on 16 vCPUs (AMD EPYC).", "Our DFT code, r²SCAN single point with band energies (4 atoms, 196 k-points, bands at 4 k-points): 8 s on 4 vCPUs (Intel Xeon).", "Our DFT code, r²SCAN DFPT Γ-point phonons, permittivity and Born charges with their ground state (4 atoms, 144 k-points, further k-points of its own for the field's response): 42 s on 4 vCPUs (AMD EPYC).", "pydefect, finite-size charge corrections, 21 runs: 2 to 3 s each on 4 vCPUs, summing to 46 s.", "Its runs, timed or not, include those on the perfect crystal, and the semilocal search for the defect's structures."]}}